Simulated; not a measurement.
{"formula": "Ba2CeUAs4", "space_group": "P2/m", "property": "band gap", "method": {"name": "HSE06, without phonons or spin–orbit coupling", "program": "dft", "known_error": "We have no test on such magnets, and in our tests on four magnetic dioxides of actinides HSE06 missed the measured gap by 0.3 eV on average."}, "notes": ["Whether the gap is direct is judged in the zone of the magnetic cell, which is twice as large as the crystal's primitive cell and folds its bands.", "HSE06 with spin–orbit coupling isn't set up here for magnets.", "Spin–orbit coupling, which is left out, splits a partly filled f shell, and may change this gap markedly.", "The remaining notes are on the crystal's structure and ground state.", "r²SCAN leaves the 4f electron of trivalent Ce at the Fermi level, which can make an insulator a metal. A partly filled 4f shell has several states in r²SCAN, and a calculation can end in one that is up to 0.1 eV per atom above the lowest.", "A partly filled 5f shell has several states in r²SCAN, and a calculation can end in one that is up to 0.1 eV per atom above the lowest, with another gap and another ranking of the magnetic orders. In our tests, r²SCAN's volumes for metals with moments on uranium ran from 4% too small to 7% too large.", "DFT can miss strong correlation in the 5f bands of uranium, so the real states at the Fermi level may be quite different.", "r²SCAN+rVV10 can give a metal moments that are too large, or that the real one lacks, and can choose the wrong order."], "caution": "The crystal's structure or ground state is in some doubt; see the notes after the results.", "structure": {"cell": {"a": 7.558, "b": 4.356, "c": 7.827, "beta": 108.65}, "sites": [["Ba", "1a", 0, 0, 0], ["Ba", "1e", 0.5, 0.5, 0], ["Ce", "1f", 0, 0.5, 0.5], ["U", "1g", 0.5, 0, 0.5], ["As", "2m", 0.2447, 0, 0.7069], ["As", "2n", 0.2724, 0.5, 0.2954]], "relaxed_in": "r²SCAN+rVV10", "starting_structure": "a calculated one from the Alexandria database"}, "values": {"band_gap_eV": 0.11, "gap_type": "indirect", "least_direct_gap_eV": 0.65, "band_gap_with_spin_orbit_eV": null}, "ground_state": {"method": "r²SCAN+rVV10", "program": "dft", "energy_above_hull_meV_per_atom": 0, "band_gap_eV": 0.0, "band_gap_with_spin_orbit_eV": 0.0, "magnetic_order": "antiferromagnetic", "kind_of_order_is_decided_in_this_method": false}, "notes_on_the_results": {"notes": ["The moments change markedly in HSE06: one on Ce is 0.97 μB and has turned over, against 0.64 μB in r²SCAN+rVV10.", "The remaining notes are on the crystal's structure and ground state.", "The ground state's moments on uranium are the spins alone, without the orbital moments that spin–orbit coupling brings. The real moments on uranium, and their order, may be quite different, and in many such metals they vanish.", "The magnetic order is undecided, since the lowest states are too close to rank with confidence."]}, "run_times": {"this_property": ["HSE06 single point with band energies, 3 runs (16 atoms, 32 k-points, spin-polarised): from 12 min to 48 min (both of those: bands at 9 k-points) on 32 vCPUs, summing to 1.8 h.", "PBEsol+U single point, 2 runs (16 atoms, 6 k-points, spin-polarised): 27 to 47 s each on 4 vCPUs (AMD EPYC).", "PBEsol+U search for the lowest filling of the orbitals (16 atoms, 6 k-points, spin-polarised, light settings): 2.6 min on 4 vCPUs (AMD EPYC).", "Together these used 57 vCPU-hours."]}}